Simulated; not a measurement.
{"formula": "KAuO", "space_group": "I4/mmm", "property": "phonon spectrum", "method": {"name": "harmonic phonons by finite displacements in r²SCAN", "program": "The DFT code for the forces and phonopy 4.13 for the interpolation, with our own scripts for the force constants and sums", "known_error": "In our tests of r²SCAN on insulators without moments, the highest optical frequency at Γ, without any longitudinal shift, was typically 1.3% from the measured one (91 crystals) and the entropy at 298 K 1.2% (62), with nine in ten within about 6 and 4%, but one soft polar mode was 30% too low."}, "notes": ["The force constants are from frozen waves at 4 distinct wavevectors, on a superlattice that is at least 10 Å across.", "The LO–TO splitting is from Born charges and ε∞ found by perturbation theory with r²SCAN.", "The optical frequencies at Γ are without the shift of the longitudinal modes.", "The sums over the modes are given whether or not the crystal survives to each temperature, and leave out anharmonicity and thermal expansion.", "An instability between the calculated wavevectors could be missed, as could a weak one to a uniform strain.", "The Debye temperature is that of a Debye spectrum with the same mean frequency, and can lie far from the usual one, which rests on the sound waves.", "The dispersion's lines are in the reciprocal axes of the conventional cell, and run from Γ up to the wave that doubles the primitive cell. A point with * is interpolated, which is least sure for the lowest branches, and can make a real mode imaginary. At ζ = 0 the longitudinal modes have their shift for that direction.", "Wavevectors q are in the reciprocal axes of the conventional cell. After ≡ comes the shortest equivalent one.", "The values leave out spin–orbit coupling.", "The remaining notes are on the crystal's structure and ground state.", "In our tests on compounds of Rh, Ir, Pd, Pt or Au with oxygen or a halogen, the gap in r²SCAN was typically 30 to 50% narrower than HSE06's, which may itself be too wide."], "structure": {"cell": {"a": 9.723, "c": 5.499}, "sites": [["K", "8i", 0.3121, 0, 0], ["Au", "8h", 0.3468, 0.3468, 0], ["O", "8j", 0.2047, 0.5, 0]], "relaxed_in": "r²SCAN", "starting_structure": "a calculated one, made by putting other elements into a structure from the Materials Project or the Crystallography Open Database and relaxing it with the learned potential PET-OMat"}, "values": {"has_imaginary_modes": false, "highest_frequency_cm-1": 569, "optical_frequencies_at_gamma_cm-1": [39, 39, 57, 66, 69, 77, 101, 101, 114, 119, 124, 124, 126, 128, 134, 134, 138, 147, 148, 148, 151, 214, 263, 263, 308, 486, 500, 507, 507, 530, 530, 536, 555], "highest_longitudinal_frequency_at_gamma_cm-1": 569, "frequencies_at_zone_boundary_cm-1": {"q = (1/2, 1/2, 0)": [26, 29, 37, 41, 51, 52, 70, 76, 77, 101, 103, 110, 110, 117, 120, 123, 123, 136, 140, 141, 144, 150, 158, 158, 212, 262, 264, 309, 489, 504, 505, 518, 531, 538, 549, 566], "q = (1/2, 0, 1/2)": [32, 42, 52, 58, 58, 64, 68, 76, 84, 100, 103, 110, 117, 119, 119, 126, 128, 130, 134, 138, 161, 162, 164, 174, 212, 269, 273, 317, 489, 506, 509, 513, 535, 535, 544, 548], "q = (0, 0, 1) ≡ (1, 0, 0)": [41, 41, 42, 42, 42, 61, 65, 75, 75, 100, 101, 101, 115, 124, 124, 130, 130, 134, 134, 137, 137, 146, 146, 162, 210, 263, 263, 310, 489, 507, 507, 531, 540, 544, 550, 550]}, "dispersion_cm-1": {"(ζ, 0, 0)": {"ζ = 0": [0, 0, 0, 39, 39, 57, 66, 69, 77, 101, 110, 114, 119, 124, 124, 126, 128, 134, 134, 138, 147, 148, 151, 163, 214, 263, 263, 308, 486, 500, 507, 509, 530, 536, 555, 569], "ζ = 1/2*": [21, 33, 40, 43, 45, 55, 67, 76, 77, 100, 103, 105, 112, 118, 119, 127, 131, 134, 134, 142, 144, 151, 156, 157, 212, 263, 263, 309, 489, 503, 506, 520, 527, 544, 549, 564], "ζ = 1": [41, 41, 42, 42, 42, 61, 65, 75, 75, 100, 101, 101, 115, 124, 124, 130, 130, 134, 134, 137, 137, 146, 146, 162, 210, 263, 263, 310, 489, 507, 507, 531, 540, 544, 550, 550]}, "(ζ, ζ, 0)": {"ζ = 0": [0, 0, 0, 39, 39, 57, 66, 69, 77, 101, 110, 114, 119, 124, 124, 126, 128, 134, 134, 138, 147, 148, 151, 163, 214, 263, 263, 308, 486, 500, 507, 509, 530, 536, 555, 569], "ζ = 1/4*": [14, 20, 36, 38, 45, 53, 67, 73, 77, 102, 111, 112, 113, 115, 122, 123, 125, 134, 139, 144, 146, 150, 152, 161, 213, 262, 263, 308, 488, 501, 507, 513, 531, 537, 552, 568], "ζ = 1/2": [26, 29, 37, 41, 51, 52, 70, 76, 77, 101, 103, 110, 110, 117, 120, 123, 123, 136, 140, 141, 144, 150, 158, 158, 212, 262, 264, 309, 489, 504, 505, 518, 531, 538, 549, 566]}, "(0, 0, ζ)": {"ζ = 0": [0, 0, 0, 39, 39, 57, 66, 69, 77, 101, 101, 114, 119, 124, 124, 126, 134, 134, 138, 147, 148, 148, 151, 155, 214, 263, 263, 327, 486, 500, 507, 507, 530, 530, 536, 555], "ζ = 1/2*": [30, 30, 57, 60, 60, 60, 64, 76, 89, 101, 101, 114, 117, 123, 123, 125, 128, 128, 128, 138, 155, 165, 165, 177, 213, 269, 269, 320, 487, 508, 508, 515, 535, 537, 537, 550], "ζ = 1": [41, 41, 42, 42, 42, 61, 65, 75, 75, 100, 101, 101, 115, 124, 124, 130, 130, 134, 134, 137, 137, 146, 146, 162, 210, 263, 263, 310, 489, 507, 507, 531, 540, 544, 550, 550]}}, "density_of_states": {"bin_width_cm-1": 40, "percent_of_modes": [5, 19, 15, 23, 5, 3, 6, 3, 0, 0, 0, 0, 10, 11, 1]}, "mean_frequency_cm-1": 214, "mean_frequency_by_element_cm-1": {"K": 132, "Au": 94, "O": 415}, "debye_temperature_of_the_mean_frequency_K": 411, "widest_gap_cm-1": 159, "branch_groups": [{"branches": 24, "range_cm-1": [0, 177], "kinetic_energy_percent": {"K": 49, "Au": 48}}, {"branches": 1, "range_cm-1": [209, 215], "kinetic_energy_percent": {"O": 81, "K": 19}}, {"branches": 2, "range_cm-1": [262, 273], "kinetic_energy_percent": {"O": 92}}, {"branches": 1, "range_cm-1": [308, 327], "kinetic_energy_percent": {"O": 95}}, {"branches": 1, "range_cm-1": [486, 491], "kinetic_energy_percent": {"O": 89, "Au": 11}}, {"branches": 7, "range_cm-1": [500, 569], "kinetic_energy_percent": {"O": 95}}], "zero_point_energy_meV_per_atom": 39.8, "vibrational_free_energy_meV_per_atom": {"50 K": 39, "100 K": 34, "200 K": 13, "298 K": -18, "600 K": -154, "1000 K": -391}, "vibrational_entropy_J_per_K_mol_atoms": {"50 K": 5.7, "100 K": 13.9, "200 K": 25.9, "298 K": 34.3, "600 K": 50.5, "1000 K": 63.0}, "isochoric_heat_capacity_J_per_K_mol_atoms": {"50 K": 8.8, "100 K": 14.8, "200 K": 19.8, "298 K": 22.0, "600 K": 24.1, "1000 K": 24.6}, "isochoric_specific_heat_at_298_K_J_per_g_K": 0.262, "mean_on_site_force_constant_N_per_m": {"K": 43, "Au": 202, "O": 184}, "rms_displacement_along_one_axis_at_298_K_Å": {"K": 0.13, "Au": 0.113, "O": 0.122}, "rms_displacement_along_one_axis_at_0_K_Å": {"K": 0.06, "Au": 0.037, "O": 0.06}, "rms_displacement_by_axis_at_298_K_Å": {"K": {"c": 0.126, "perpendicular to c": 0.132}, "Au": {"c": 0.124, "perpendicular to c": 0.107}, "O": {"c": 0.139, "perpendicular to c": 0.112}}}, "ground_state": {"method": "r²SCAN", "program": "dft", "energy_above_hull_meV_per_atom": 0, "magnetic_order": "none"}, "notes_on_the_results": {"notes": ["The zone's boundary is listed only where a wave doubles the cell. The softest mode there has 74% of its kinetic energy on Au and 17% on K, and moves the atoms mostly along c. Au moves furthest."]}, "run_times": {"this_property": ["r²SCAN single point, 5 runs: from 18 s to 43 s (both of those: 12 atoms, 128 k-points) on 16 vCPUs, summing to 2.4 min.", "r²SCAN single point, 21 runs: from 19 s (12 atoms, 128 k-points) to 3.0 min (24 atoms, 64 k-points) on 4 vCPUs, summing to 26 min.", "r²SCAN DFPT permittivity and Born charges with their ground state (12 atoms, 81 k-points, further k-points of its own for the field's response): 21 s on 4 vCPUs (AMD EPYC 9R45).", "phonopy, phonon spectrum and thermal properties from given force constants (12 atoms): 6 s on 4 vCPUs (Intel Xeon).", "phonopy, phonon density of states from given force constants (12 atoms): 3 s on 4 vCPUs (AMD EPYC).", "phonopy, phonon dispersion from given force constants (12 atoms): 1 s on 4 vCPUs (Intel Xeon).", "Together these used 2.4 vCPU-hours."]}}